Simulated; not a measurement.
{"formula": "Sc2HfTaC4", "space_group": "P2/m", "property": "orbital make-up of the electronic states", "method": {"name": "r²SCAN, with Löwdin's projections of the states", "program": "our DFT code", "known_error": "In our tests on 61 crystals, our DFT code and VASP agreed within 0.05 eV on a centre and 1 point on a share nine times in ten, but another choice of orbitals often changes a share by 10 to 60% of itself, and typically moves a centre by 0.1 eV, or by 0.3 for an early metal's d and 0.7 for a metal's p."}, "notes": ["Our DFT code projects the states on free atoms' orbitals, made orthogonal by Löwdin's method, and our own script averages over energy, so counts and shares are approximate.", "A shell's centre is the mean energy of the middle 80% of its filled states, over all its element's atoms, and its marks are the means around their 10% and 90% points. Its count includes its share of the bonds, so a formally empty shell has one too.", "Energies are from the Fermi level, and states are counted down to −17 eV. A shell may have gaps between its marks, so its centre is a mean and needn't be a level. Weight in a distant band can pull a mark far out, and the centre too.", "Densities of states are of both spins, and are converged to about 5%, except beside narrow peaks and in dips. Those at the Fermi level are averaged over about 0.1 eV, so beside a steep edge they take in its tail.", "The rest of the states lies in shells that aren't named, such as most elements' outer s, or in no orbital, as between the atoms. Most metals' empty p shells aren't projected on, so their neighbours' counts and shares take in part of that weight.", "The d shell of Sc is wide enough to take in part of the neighbours' states, so its weight in the filled states and at the Fermi level can be too high.", "These states are calculated without spin–orbit coupling, which would split Hf 5d and Ta 5d."], "structure": {"cell": {"a": 5.618, "b": 3.242, "c": 5.645, "beta": 109.3}, "sites": [["Sc", "1a", 0, 0, 0], ["Sc", "1e", 0.5, 0.5, 0], ["Hf", "1f", 0, 0.5, 0.5], ["Ta", "1g", 0.5, 0, 0.5], ["C", "2m", 0.2533, 0, 0.7382], ["C", "2n", 0.2607, 0.5, 0.2638]], "relaxed_in": "r²SCAN", "starting_structure": "a calculated one from the Alexandria database"}, "values": {"filled_shells": {"Sc 3d": {"electrons_per_atom": 1.8, "centre_eV": null, "lower_mark_eV": null, "upper_mark_eV": -0.5}, "Hf 5d": {"electrons_per_atom": 2.8, "centre_eV": null, "lower_mark_eV": null, "upper_mark_eV": -1.0}, "Ta 5d": {"electrons_per_atom": 3.5, "centre_eV": null, "lower_mark_eV": null, "upper_mark_eV": -1.3}, "C 2p": {"electrons_per_atom": 3.3, "centre_eV": -2.18, "lower_mark_eV": -4.0, "upper_mark_eV": -0.6}}, "states_at_the_fermi_level_per_eV_per_atom": 0.31, "mean_states_per_eV_per_atom_in_ranges_from_the_fermi_level": {"−1.5 to 0 eV": 0.53, "−0.3 to 0 eV": 0.39, "0 to 0.3 eV": 0.25, "0 to 1.5 eV": 0.15}, "shares_at_the_fermi_level_percent": {"C 2p": 68, "Sc 3d": 17, "Ta 5d": 6, "Hf 5d": 6, "the rest": 3}, "states_at_the_fermi_level_per_eV_per_atom_of_its_element": {"Sc 3d": 0.21, "Hf 5d": 0.14, "Ta 5d": 0.15, "C 2p": 0.42}}, "ground_state": {"method": "r²SCAN", "program": "our DFT code", "energy_above_hull_meV_per_atom": 50, "magnetic_order": "none"}, "notes_on_the_results": {"notes": ["Part of Sc 3d lies far down, among the s bands, which pull its lower mark down to −8.3 eV, and can pull its centre too, which comes out at −2.29 eV, so neither is given as a value.", "Part of Hf 5d lies far down, among the s bands, which pull its lower mark down to −9.9 eV, and can pull its centre too, which comes out at −3.44 eV, so neither is given as a value.", "Part of Ta 5d lies far down, among the s bands, which pull its lower mark down to −9.6 eV, and can pull its centre too, which comes out at −3.48 eV, so neither is given as a value.", "Within 1.5 eV of the Fermi level the density of states, per eV and atom and averaged over about 0.1 eV, is highest (0.75) at the lower end of that range. Within 1.5 eV of the Fermi level it is lowest (0.10) at +0.80 eV."]}, "run_times": {"this_property": ["Our DFT code, r²SCAN single point with density of states (8 atoms, 539 k-points, 3,380-point k-mesh for the density of states): 28 s on 16 vCPUs (AMD EPYC)."]}}